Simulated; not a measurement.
{"series": "Loss of H from GaHₙF₃₋ₙ as a radical, in the gas", "what_changes": "the number of H ligands, n", "about": "These values are gathered from the members' own records, and the series may have further members that aren't given here. A pair of members is compared in the methods that have both. The methods disagree on it if two put it in opposite orders, each by more than any stated margin, and it's otherwise too close to tell if one is within that margin. Signs are counted likewise. A percentage is null where the mean size is within the margin. Agreement between methods doesn't show that they're right.", "quantities": [{"quantity": "the reaction's enthalpy at 298 K, in kJ/mol", "methods_and_checks": ["Single points, in Gaussian bases, on PBE0-D3(BJ) structures, with shared vibrational and spin–orbit terms. CCSD(T) is in a triple-zeta basis, with MP2's correction to quadruple zeta. A member may never have been made. The check that follows covers only the members that are marked as within it. On 36 measured main-group bond enthalpies (nearly all to H, halogens or alkyls, and none of them to Ga or In), ωB97M-V is off by a mean of 10 kJ/mol (3.1%), and passes the marks that were set beforehand."], "members": [{"member": "GaHF2", "ωB97M-V": 334.8, "PBE0-D3(BJ)": 321.7, "r²SCAN-D4": 324.5, "ωB97M(2)": 334.6, "CCSD(T)": 342.6}, {"member": "GaH2F", "ωB97M-V": 328.6, "PBE0-D3(BJ)": 315.5, "r²SCAN-D4": 317.7, "ωB97M(2)": 330.3, "CCSD(T)": 335.6}, {"member": "GaH3", "ωB97M-V": 336.7, "PBE0-D3(BJ)": 323.8, "r²SCAN-D4": 327.6, "ωB97M(2)": 339.2, "CCSD(T)": 341.3}], "agreement": {"margin": 4.0, "all methods": {"on_each_member's_sign": {"agree": 3, "disagree": 0}, "on_each_pair's_order": {"agree": 2, "disagree": 0, "too_close_to_tell": 1}}, "PBE0-D3(BJ) against ωB97M-V": {"on_each_member's_sign": {"agree": 3, "disagree": 0}, "on_each_pair's_order": {"agree": 2, "disagree": 0, "too_close_to_tell": 1}, "mean_difference": -13.0, "mean_absolute_difference_as_percent_of_the_mean_size": 3.9, "mean_absolute_difference_in_changes_between_members_as_percent_of_their_mean_size": 2.5}, "r²SCAN-D4 against ωB97M-V": {"on_each_member's_sign": {"agree": 3, "disagree": 0}, "on_each_pair's_order": {"agree": 2, "disagree": 0, "too_close_to_tell": 1}, "mean_difference": -10.1, "mean_absolute_difference_as_percent_of_the_mean_size": 3.0, "mean_absolute_difference_in_changes_between_members_as_percent_of_their_mean_size": 22.2}, "ωB97M(2) against ωB97M-V": {"on_each_member's_sign": {"agree": 3, "disagree": 0}, "on_each_pair's_order": {"agree": 2, "disagree": 0, "too_close_to_tell": 1}, "mean_difference": 1.33, "mean_absolute_difference_as_percent_of_the_mean_size": 0.4, "mean_absolute_difference_in_changes_between_members_as_percent_of_their_mean_size": 33.3}, "CCSD(T) against ωB97M-V": {"on_each_member's_sign": {"agree": 3, "disagree": 0}, "on_each_pair's_order": {"agree": 2, "disagree": 0, "too_close_to_tell": 1}, "mean_difference": 6.47, "mean_absolute_difference_as_percent_of_the_mean_size": 1.9, "mean_absolute_difference_in_changes_between_members_as_percent_of_their_mean_size": 39.5}}}, {"quantity": "the length of the bond that breaks, in Å", "methods_and_checks": ["Relaxed in PBE0-D3(BJ), in the DFT code. On 33 measured gas-phase bond lengths, PBE0-D3(BJ) is off by a mean of 0.009 Å (0.5%), and passes the marks that were set beforehand."], "members": [{"member": "GaHF2", "PBE0-D3(BJ)": 1.519}, {"member": "GaH2F", "PBE0-D3(BJ)": 1.54}, {"member": "GaH3", "PBE0-D3(BJ)": 1.554}]}]}